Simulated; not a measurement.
{"formula": "CaBi2HfO6", "space_group": "R3", "property": "point defect", "of": {"defect": "Ca on Bi's site", "site": ["Bi", "3a", 0, 0, 0.2172]}, "method": {"name": "r²SCAN supercell at one k-point, searched from several starting structures in PBEsol, relaxed in VASP, given its energies by single points in our DFT code, corrected for its size, and set against HSE06's band edges", "program": "VASP 6.6.1 for the supercells' structures, with our DFT code for their energies, our DFT code for the band edges and the permittivity, and pydefect 0.10.1 for the correction", "known_error": "This sort of defect wasn't checked systematically, but donors' levels deeper than 0.1 eV were 0.4 eV from measured ones on average, and anion vacancies' 0.6 eV; formation energies were 0.5 eV off for Schottky and Frenkel pairs, nearly all in halides, and a like calculation of neutral oxygen vacancies was 0.8 eV off. All those tests but the oxygen vacancies' had VASP's energies for the supercells, and not our DFT code's. The cells weren't relaxed again in our DFT code, which would usually change the energies only slightly."}, "notes": ["This Ca has no valence electron left to give once the defect's charge is −1, so at +1 the further holes are on the host's atoms. Only the nearest neighbours are listed, so longer bonds may be left out. In such a compound of Bi, HSE06's gap may be too wide as well as too narrow, and the levels' depths err with it. The edges' error also passes into the formation energies of charged states, and of those with a shallow or localised carrier.", "The remaining notes are on the crystal's structure and ground state.", "With spin–orbit coupling a gap in r²SCAN is usually too narrow, so it needn't be nearer the real one than the gap without."], "caution": "Some of these results are doubtful; see the notes after them.", "structure": {"cell": {"a": 5.913, "c": 14.847}, "sites": [["Ca", "3a", 0, 0, 0], ["Bi", "3a", 0, 0, 0.2172], ["Bi", "3a", 0, 0, 0.7148], ["Hf", "3a", 0, 0, 0.5053], ["O", "9b", 0.0123, 0.4195, 0.78], ["O", "9b", 0.0284, 0.7519, 0.6079]], "relaxed_in": "r²SCAN", "starting_structure": "a calculated one from the Alexandria database"}, "values": {"host_band_gap_eV": 4.29, "stable_charges": null, "transition_levels": [{"charges": "0/-1", "above_valence_band_eV": null, "below_conduction_band_eV": null}], "formation_energy_with_fermi_level_at_valence_band_top_eV": {"0": null, "-1": 1.62}, "formation_energy_with_fermi_level_in_mid_gap_eV": -0.53, "growth_for_these_energies": {"favours_the_defect": "most", "chemical_potentials_from_elements_at_0_K_eV": {"Ca": -5.61, "Bi": -1.56}, "in_equilibrium_with": ["the phases into which the crystal would decompose, in its place", "O₂ gas at 1000 K and 1 bar", "solid Bi₂O₃ from the Materials Project", "solid CaBi₂O₄ from the Materials Project"]}, "opposite_growth": {"chemical_potentials_from_elements_at_0_K_eV": {"Ca": -4.72, "Bi": 0.0}, "in_equilibrium_with": ["the phases into which the crystal would decompose, in its place", "elemental Bi", "solid Bi₂O₃ from the Materials Project", "solid CaHfO₃ from the Materials Project", "solid HfO₂ from the Materials Project"], "adds_to_formation_energy_eV": 0.68}}, "ground_state": {"method": "r²SCAN", "program": "our DFT code", "energy_above_hull_meV_per_atom": 54, "magnetic_order": "none"}, "notes_on_the_results": {"notes": ["Charges from +1 to −1 were calculated, in a supercell of 60 atoms whose images lie 10.3 Å apart. There, at one mean-value k-point, away from Γ, VASP relaxed ten defect structures with PBEsol, and then, with r²SCAN, the best at each charge that the defect held. A relaxation stops, often at its first step in the second functional, once it is predicted to gain under 4 meV more in the first or 8 meV in the second, and that gain is counted. One that runs out of steps may have up to 50 meV left. The size correction (after Kumagai and Oba) uses a static permittivity of 24 to 36 by axis. Of two sites it is on the one that is lowest at a charge of −1, by 0.14 eV in PBEsol. Its other charges were started only there, and on another site its levels may differ.", "Aligned by the mean electrostatic potential, HSE06's valence-band top lies 0.50 eV below r²SCAN's, and its conduction-band bottom 0.19 eV above r²SCAN's, whose gap is 3.59 eV with the supercell's settings. These values leave out spin–orbit coupling, which narrows the ground state's gap by 0.59 eV. Unless it is said below, a deep level stays put while those edges move, so its depth changes by that edge's shift.", "The formation energies and levels are from single points in our DFT code with r²SCAN, at the same k-point, on the structures that VASP relaxed: the perfect cell's and the defect's at charges of +1, 0 and −1. The elements' energies are our DFT code's too, as the chemical potentials are. The structures, the spins, the orbitals that decide which states count and the trapped hole's binding are VASP's. So are r²SCAN's own gap and band edges above.", "The level (0/−1) isn't settled: at a charge of 0, the search for a trapped hole found only one that has at most a quarter of its orbital on any one atom, and whose depth this method can't give. Such a carrier can still be a small polaron that one atom shares with its neighbours. By r²SCAN or r²SCAN+rVV10, with the self-interaction taken out, most that we examined had over two thirds of their orbital on seven atoms.", "At a charge of −1, it has 6 O at 2.38 to 2.46 Å, where Bi had 6 O at 2.31 to 2.48 Å. At a charge of +1, it has 6 O at 2.35 to 2.52 Å, where Bi had 6 O at 2.31 to 2.48 Å.", "These energies put the crystal 54 meV per atom above its competing phases of other formulas, so it is taken as level with them, which narrows the chemical potentials' range or fixes them.", "These further numbers aren't settled. A state at a charge of 0 isn't counted, since a carrier might trap itself more deeply. If it is counted, then by r²SCAN's own states, at +1, 0 and −1, the metastable (0/−1) lies 0.86 eV above the valence-band top. At a charge of 0 the search for a trapped hole found one that is bound by 0.76 eV, but only 21% of it lies on its leading atom. The distortion that traps the hole costs 0.82 eV, so that its light would peak at 2.70 eV.", "At a charge of +1, but for the move of the valence-band top to HSE06's, holes are bound hardly more deeply than in the perfect crystal, if at all, and may lie on the host. So that charge isn't counted. Whether a charge more positive than 0 is stable isn't known, since that turns on an energy that this method can't give.", "These numbers aren't settled, and are only for information. The charges that came out stable are +1 and −1. With the Fermi level at the valence-band top, the formation energy came out at −0.51 eV at a charge of +1 and 1.57 eV or less at 0. A bound isn't a run's energy, but that of the next charge with a weakly bound carrier added. Counted from the valence-band top, the runs put the level (+1/−1) at 1.06 eV.", "O₂ is taken as no richer than at 1000 K and 1 bar, and all else is at 0 K. With the Fermi level less than 2.67 eV below the conduction-band bottom its energy is below zero, so it would form until it had pushed the Fermi level back. No growth is in equilibrium with so unstable a crystal. Its own atoms' chemical potentials are on average 0.05 eV higher than those that are used, and one element's may be many times that, which would shift the formation energies, but not the levels.", "The remaining notes are on the crystal's structure and ground state.", "Without spin–orbit coupling, a wide gap in r²SCAN of an oxide of Bi is typically within about 10% of the measured edge of absorption."]}, "run_times": {"this_property": ["Our DFT code, r²SCAN single point (10 atoms, 4×4×4 k-mesh): 7 s on 4 vCPUs (AMD EPYC).", "Our DFT code, HSE06 single point with band energies (10 atoms, 50 k-points, bands at 2 k-points): 36 s on 16 vCPUs (AMD EPYC).", "Our DFT code, r²SCAN single point with band energies (10 atoms, 5×5×5 k-mesh, bands at 4 k-points): 10 s on 4 vCPUs (AMD EPYC).", "Our DFT code, r²SCAN DFPT Γ-point phonons, permittivity and Born charges with their ground state (10 atoms, 4×4×4 k-mesh, further k-points of its own for the field's response): 26 s on 16 vCPUs (AMD EPYC).", "pydefect, finite-size charge corrections, 16 runs: 2 to 3 s each on 4 vCPUs (AMD EPYC), summing to 41 s.", "Our DFT code, r²SCAN single point, 4 runs (60 atoms, 1 k-point): from 55 s to 2.0 min (spin-polarised) on 4 vCPUs (Intel Xeon), summing to 5.2 min.", "Its runs, timed or not, include those on the perfect crystal, and any on an element, but not those behind its hull of competing phases."]}}